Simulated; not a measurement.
{"formula": "Cs2Se3", "space_group": "Cmc2_1", "property": "quasiparticle band gap", "method": {"name": "G₀W₀ from r²SCAN, without phonons or spin–orbit coupling, but for the values that name the coupling", "program": "dft", "known_error": "In our tests on 44 semiconductors without heavy atoms, none an oxide, G₀W₀ from r²SCAN missed the measured band gap by 0.15 eV on average, and was more often too wide."}, "notes": ["For the gap with spin–orbit coupling, each band edge is moved as the coupling moves it in r²SCAN.", "Excitons absorb light below this gap: by some tens of meV in a covalent semiconductor, by up to several tenths of an eV in an oxide, and by 1 to 4 eV where molecular ions or separate groups, such as NO₂⁻ or VO₄³⁻, hold them.", "The DFT code gives the quasiparticle levels, and our own scripts extrapolate them in plane waves and k-points and interpolate them onto a denser mesh of k-points.", "Coordinates of k are in the reciprocal axes of the conventional cell."], "caution": "Some of these results are doubtful; see the notes after them.", "structure": {"cell": {"a": 7.907, "b": 11.497, "c": 8.147}, "sites": [["Cs", "4a", 0, 0.076, 0], ["Cs", "4a", 0, 0.4052, 0.2213], ["Se", "4a", 0, 0.2877, 0.6777], ["Se", "8b", 0.2375, 0.3328, 0.8463]], "relaxed_in": "r²SCAN+rVV10", "starting_structure": "a measured one from the Crystallography Open Database"}, "values": {"band_gap_eV": 2.28, "gap_type": "indirect, but nearly direct", "valence_top_at": "near k = (0.66, 0, 0)", "conduction_bottom_at": "zone-boundary point k = (0, 1, 0)", "least_direct_gap_eV": 2.34, "least_direct_gap_at": "zone-boundary point k = (0, 1, 0)", "numerical_error_eV": 0.07, "quasiparticle_weight_at_valence_top": 0.74, "quasiparticle_weight_at_conduction_bottom": 0.77, "gap_between_the_same_states_in_r²SCAN_eV": 1.04, "gap_between_the_same_states_with_bare_exchange_eV": 7.0, "band_gap_with_spin_orbit_eV": 2.26, "least_direct_gap_with_spin_orbit_eV": 2.32}, "ground_state": {"method": "r²SCAN+rVV10", "program": "dft", "energy_above_hull_meV_per_atom": 0, "band_gap_eV": 1.02, "magnetic_order": "none"}, "notes_on_the_results": {"notes": ["G₀W₀ starts from r²SCAN without rVV10, whose gap on this structure is 1.04 eV.", "At their nearest, the two edges' k-points lie 0.27 Å⁻¹ apart.", "Other k-points, in another valley or along a flat band, lie so near an edge in energy that whether the gap is direct is too close to tell. Taken at face value, the valence band is 0.03 eV lower at the zone-boundary point k = (0.5, 0.5, 0) than at a point near k = (0.66, 0, 0).", "On 45 k-points, with the screening and the empty bands cut off at 100 eV, G₀W₀'s gap is an unconverged 2.25 eV. Extrapolating the mesh, from 27 and 45 points, changes that by +0.02 eV. Extrapolating the basis, by runs with harder PAW files and cutoffs of up to 260 eV on a coarser mesh, and by a remainder that is fitted to higher cutoffs in small cells, changes it by +0.01 eV. An edge lies between the mesh's points, where the correction is interpolated. The numerical error is about ±0.07 eV, mostly from the basis.", "G₀W₀ more than doubles r²SCAN's gap, so it depends more than usual on that start. In our tests on 14 such crystals, a start from HSE06 gave 0.1 to 1.3 eV more, with a median of 0.45.", "Spin–orbit coupling changes r²SCAN's gap by under 0.02 eV."]}, "run_times": {"this_property": ["G₀W₀@r²SCAN quasiparticle energies with their ground state, 2 runs (10 atoms): 36 s (3×3×3 k-mesh, 907 bands, 100 eV screening cutoff) and 62 s (2 k-points, 3,591 bands, 260 eV screening cutoff) on 16 vCPUs (AMD EPYC).", "G₀W₀@r²SCAN quasiparticle energies with their ground state (10 atoms, 45 k-points, 907 bands, 100 eV screening cutoff): 36 s on 60 vCPUs (AMD EPYC).", "G₀W₀@r²SCAN quasiparticle energies with their ground state, 3 runs (10 atoms, 2 k-points): from 28 s (907 bands, 100 eV screening cutoff) to 91 s (1,848 bands, 165 eV screening cutoff) on 4 vCPUs (Intel Xeon), summing to 3.0 min.", "r²SCAN+rVV10 single point with band energies, 2 runs (10 atoms, 36 k-points): 20 s (bands at 3 k-points) and 31 s (bands at 15 k-points) on 4 vCPUs (Intel Xeon).", "r²SCAN single point, 2 runs (10 atoms): 20 s (36 k-points) and 43 s (128 k-points) on 4 vCPUs.", "r²SCAN single point with band energies, 2 runs (10 atoms, 36 k-points): 11 s (bands at 11 k-points) and 25 s (bands at 46 k-points) on 4 vCPUs.", "r²SCAN+SOC single point with band energies (10 atoms, 36 k-points, with a search for the band edges over many further k-points): 18 s on 16 vCPUs (AMD EPYC).", "r²SCAN single point with band energies (10 atoms, 36 k-points, bands at 3 k-points): 14 s on 4 vCPUs (Intel Xeon).", "Together these used 90 vCPU-minutes."]}}